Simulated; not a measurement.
{"step": "O2* → 2 O*", "face": "W(110)", "about": "Part of a network of reactions for the thermal atomic layer deposition of W on itself. The slab was cut from the crystal at rev-vdW-DF2's lattice (a = 3.172 Å), and is 6.7 Å thick, with its lowest 50% of atoms held. In rev-vdW-DF2's tests of this slab with Cl, CO and an adatom, a finer k-mesh than the energies' moved an energy of adsorption by up to 0.04 eV (2.1%), a wider cell (where the site was the same) by 0.010 eV (0.5%), and more held layers by 0.02 eV (0.8%), where the percentages are of those energies' mean size.", "method": "Plane-wave PAW DFT in our DFT code. rev-vdW-DF2 made the structures and vibrations, from starts that learned potentials proposed, and r²SCAN+rVV10, optB88-vdW and RPBE are single points on those structures. optB88-vdW is close kin to rev-vdW-DF2, so their agreement shows little, and RPBE has no dispersion, so it binds large fragments too weakly. A star marks what is adsorbed. Each fragment is alone in its cell on a clean face, where a film that grows is crowded and rough. Energies are electronic, with no zero-point energy unless they say so. The slab is W64, with its lowest 32 atoms held, in a cell of 1.14 nm² by 22.5 Å, with a dipole correction. Its k-mesh is 3×3 for structures and 3×3 for energies, which are extrapolated from a Gaussian smearing of 0.2 eV. Each energy had a search for lower electronic states. rev-vdW-DF2's also tested for a magnet, and the other methods have spin only where it found one. Wavenumbers are with the slab held still, so by the reduced mass the stretch of a bond to one of its atoms is too low, by up to about half where that atom is much the lighter. Reactants and products are each at their lowest found, and apart, from runs that aren't among those timed here. For a metal complex that any cycle doses, a whole silane, H2, O2, O3 and N2O, that is only among the forms in which it lands from the gas. Free molecules and solids were relaxed in rev-vdW-DF2 too, in cells and meshes of their own, and each method has one cutoff for them and the slab. Atoms count as bonded within 1.22 times the sum of their covalent radii plus 0.1 Å, and hollows of different stacking aren't told apart.", "search": "The learned potential PET-MAD began 18 scans and 40 guesses with the bonds half made, and refined the lowest, which it also tried at 24 other places. Another learned potential climbed from 32 copies of the lowest tops. DFT tried 2 of the lowest paths, and a lower one may exist. Moves between sites and conformers are taken to be faster than the step. One calculator jumped between all these structures, which is the likely cause of any warning on its trajectory's energy.", "known_errors": ["Against 15 barriers of small molecules on Ru, Rh, Ir and NiAl, derived from measurements (three are those of functionals that match molecular beams, one of them RPBE), the mean absolute error was 0.41 eV (46% of the mean size) in rev-vdW-DF2, 0.50 (55%) in r²SCAN+rVV10, 0.35 (39%) in optB88-vdW and 0.16 (18%) in RPBE. On average rev-vdW-DF2 put the 7 from the gas 0.56 eV (77%) too low, the 5 splittings on the surface 0.29 eV (31%) too low and the 3 recombinations 0.28 eV (22%) too high. In rev-vdW-DF2, 29 differences between them of over 0.2 eV (0.87 on average) were 58% off, and 86% had the right sign. So rev-vdW-DF2 missed our pass mark (0.2 eV and 25%, with differences under 50% off and 85% right in sign). RPBE met it. Trends between faces are barely tested. No measured case had a halogen, a precursor or a large ligand, or was on Mo or a silicide.", "A random 162 steps were searched again on PET-MAD alone, about three times as hard and from another seed. In rev-vdW-DF2 its top was over 0.1 eV lower (about 14% of a typical barrier) in 24, and that much higher in 11. Only 10 of the lower ones were converged saddles that lead to the products, and those were at most 0.5 eV lower.", "As a test of the program alone, VASP made r²SCAN+rVV10 single points on the same structures for 1099 steps of smaller fragments without spin. Its barriers differed from our DFT code's by a mean 0.004 eV (0.6% of their mean size), and by at most 0.03."], "outcome": "The top is a saddle that was converged on DFT's forces, with a negative curvature along its mode. DFT relaxations from its two sides gave the structures before and after it. Those could stop at 0.05 eV/Å, so either may be a shelf and no true minimum. The saddle's mode hardly changes the reacting O–O distance, so it's mainly another motion, such as a turn, a slide or an approach to the slab.", "top_above_the_reactants_eV": {"rev-vdW-DF2": 0.11, "r²SCAN+rVV10": 0.09, "optB88-vdW": 0.1, "RPBE": 0.18, "range": "0.09 eV, 75% of their mean size (0.02 eV without RPBE)"}, "top_above_the_free_molecule_eV": {"rev-vdW-DF2": -1.51, "r²SCAN+rVV10": -1.32, "optB88-vdW": -1.55, "RPBE": -0.99, "range": "0.56 eV, 42% of their mean size (0.23 eV without RPBE)", "signs": "agree"}, "reaction_energy_eV": {"rev-vdW-DF2": -6.97, "r²SCAN+rVV10": -7.58, "optB88-vdW": -6.98, "RPBE": -6.43, "range": "1.15 eV, 16% of their mean size (0.61 eV without RPBE)", "signs": "agree"}, "rates": {"about": "By transition-state theory, at kT/h over the highest in free energy of the top and the two sides, with no tunnelling, diffusion or count of equivalent paths. Where two fragments meet, a constant is per site, and is to be multiplied by both coverages. The adsorbate's atoms vibrate harmonically on a rigid slab, with imaginary modes and those under 50 cm⁻¹ raised to that, which understates the entropy of what is loosely bound.", "°C": [200, 300, 400], "forward": {"rev-vdW-DF2_zero_point_change_to_the_top_eV": -0.02, "rev-vdW-DF2_prefactor_over_the_top_at_300_°C_per_s": "2.4e+12", "log10_rate_constant_per_s": {"rev-vdW-DF2": [11.4, 11.6, 11.7], "r²SCAN+rVV10": [11.6, 11.8, 11.9], "optB88-vdW": [11.5, 11.6, 11.8], "RPBE": [10.6, 10.9, 11.2], "range": [1.0, 0.9, 0.7], "range_without_RPBE": [0.2, 0.2, 0.2]}}, "backward": {"rev-vdW-DF2_zero_point_change_to_the_top_eV": -0.02, "rev-vdW-DF2_prefactor_over_the_top_at_300_°C_per_s": "5.0e+13", "log10_rate_constant_per_s": {"rev-vdW-DF2": [-61.6, -48.4, -39.2], "r²SCAN+rVV10": [-67.8, -53.5, -43.5], "optB88-vdW": [-61.6, -48.4, -39.2], "RPBE": [-56.6, -44.3, -35.7], "range": [11.2, 9.2, 7.8], "range_without_RPBE": [6.2, 5.1, 4.3]}}, "from_the_gas": {"about": "Of an ideal gas that is trapped at every collision, and then either leaves or takes this step, on 15 sites a nm².", "collisions_per_site_and_s_at_10_Pa": [14000.0, 13000.0, 12000.0], "log10_chance_per_collision": {"rev-vdW-DF2": [0.0, 0.0, 0.0], "r²SCAN+rVV10": [0.0, 0.0, 0.0], "optB88-vdW": [0.0, 0.0, 0.0], "RPBE": [0.0, 0.0, 0.0], "range": [0.0, 0.0, 0.0], "range_without_RPBE": [0.0, 0.0, 0.0]}}}, "in_rev-vdW-DF2": {"apart": {"O2*": "O to 1 W", "O*": "O to 3 W"}, "along_the_path": {"before": {"eV_against_the_top_on_the_structures_mesh": -0.11, "parting_O1–O2_Å": 1.28, "bonded": "O to 1 W"}, "top": {"eV_against_the_top_on_the_structures_mesh": 0.0, "parting_O1–O2_Å": 1.3, "bonded": "O to 1 W"}, "after": {"eV_against_the_top_on_the_structures_mesh": -7.0, "parting_O1–O2_Å": 3.16, "bonded": "O to 3 W (×2)"}}, "at_the_top": {"bonds_to_the_slab_Å": {"O2–W(s)": [1.85]}, "own_bonds_Å": {"O1–O2": 1.3}, "bader_charge_e": -0.75, "bader_charges_e": {"O1": -0.25, "O2": -0.51}, "work_function_eV": {"clean": 5.02, "with_it": 5.48}, "d_band_centre_of_the_bonded_atoms_when_clean_eV": 0.0, "largest_move_of_a_slab_atom_Å": 0.2, "wavenumbers_cm-1": "118i 43 179 257 457 1140", "structure_Å": "O1 0.00 0.00 3.00; O2 0.25 -0.78 1.99; W(s) 0.44 -1.23 0.20"}}, "doubts": ["Some of these results are doubtful; see the notes after them."], "notes_on_the_results": {"doubts": ["On PET-MAD the molecule broke as it landed in 36 of 40 tries, so it probably also has a faster way to split than this one."]}, "run_times": ["a search for a fragment's poses with the learned potential PET-MAD (66 atoms): 162 s on 16 vCPUs (AMD EPYC).", "a search for a step's saddles with the learned potential PET-MAD (66 atoms): 584 s on 16 vCPUs (Intel Xeon).", "rev-vdW-DF2 search for a saddle and its ends in our DFT code, with the learned potential PET-MAD choosing the steps (66 atoms): 8,186 s on 16 vCPUs (Intel Xeon).", "rev-vdW-DF2 relaxation of a slab in our DFT code (64 atoms): 78 s on 16 vCPUs (Intel Xeon).", "rev-vdW-DF2 single point on a slab in our DFT code, with a search for lower electronic states, 3 runs (64 to 66 atoms): 35 to 337 s each on 16 vCPUs (AMD EPYC).", "r²SCAN+rVV10 single point on a slab in our DFT code, with a search for lower electronic states, 2 runs (64 to 66 atoms): 176 to 196 s each on 16 vCPUs (AMD EPYC, Intel Xeon).", "optB88-vdW single point on a slab in our DFT code, with a search for lower electronic states, 2 runs (64 to 66 atoms): 52 to 75 s each on 16 vCPUs (AMD EPYC).", "RPBE single point on a slab in our DFT code, with a search for lower electronic states, 2 runs (64 to 66 atoms): 36 to 43 s each on 16 vCPUs (AMD EPYC).", "searches for saddles and their ends with a learned potential, and not DFT (66 atoms): 20 s on one shared H100.", "rev-vdW-DF2 force constants of an adsorbate by finite differences in our DFT code (66 atoms): 280 s on 16 vCPUs (AMD EPYC)."]}